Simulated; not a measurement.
{"formula": "YMg2Ni", "space_group": "Cmcm", "property": "orbital make-up of the electronic states", "method": {"name": "r²SCAN, with Löwdin's projections of the states", "program": "our DFT code", "known_error": "In our tests on 61 crystals, our DFT code and VASP agreed within 0.05 eV on a centre and 1 point on a share nine times in ten, but another choice of orbitals often changes a share by 10 to 60% of itself, and typically moves a centre by 0.1 eV, or by 0.3 for an early metal's d and 0.7 for a metal's p."}, "notes": ["Our DFT code projects the states on free atoms' orbitals, made orthogonal by Löwdin's method, and our own script averages over energy, so counts and shares are approximate.", "A shell's centre is the mean energy of the middle 80% of its filled states, over all its element's atoms, and its marks are the means around their 10% and 90% points. Its count includes its share of the bonds, so a formally empty shell has one too.", "Energies are from the Fermi level, and states are counted down to −12 eV, or −17 for Y 4d. A shell may have gaps between its marks, so its centre is a mean and needn't be a level. Weight in a distant band can pull a mark far out, and the centre too.", "Densities of states are of both spins, and are converged to about 5%, except beside narrow peaks and in dips. Those at the Fermi level are averaged over about 0.1 eV, so beside a steep edge they take in its tail.", "The d shell of Y is wide enough to take in part of the neighbours' states, so its weight in the filled states and at the Fermi level can be too high."], "caution": "Some of these results are doubtful; see the notes after them.", "structure": {"cell": {"a": 4.048, "b": 9.921, "c": 8.233}, "sites": [["Y", "4c", 0, 0.0607, 0.25], ["Mg", "8f", 0, 0.3477, 0.056], ["Ni", "4c", 0, 0.764, 0.25]], "relaxed_in": "r²SCAN", "starting_structure": "a calculated one from the Open Quantum Materials Database"}, "values": {"filled_shells": {"Y 4d": {"electrons_per_atom": 2.5, "centre_eV": -1.73, "lower_mark_eV": -3.6, "upper_mark_eV": -0.3}, "Ni 3d": {"electrons_per_atom": 9.0, "centre_eV": -1.69, "lower_mark_eV": -2.3, "upper_mark_eV": -1.1}}, "states_at_the_fermi_level_per_eV_per_atom": 0.58, "mean_states_per_eV_per_atom_in_ranges_from_the_fermi_level": {"−1.5 to 0 eV": 0.81, "−0.3 to 0 eV": 0.57, "0 to 0.3 eV": 0.58, "0 to 1.5 eV": 0.61}, "shares_at_the_fermi_level_percent": {"Y 4d": 42, "Ni 3d": 17, "the rest": 41}, "states_at_the_fermi_level_per_eV_per_atom_of_its_element": {"Y 4d": 0.97, "Ni 3d": 0.39}}, "ground_state": {"method": "r²SCAN", "program": "our DFT code", "energy_above_hull_meV_per_atom": 8, "magnetic_order": "none"}, "notes_on_the_results": {"notes": ["Within 1.5 eV of the Fermi level the density of states, per eV and atom and averaged over about 0.1 eV, is highest (2.79) at the lower end of that range. Within 1.5 eV of the Fermi level it is lowest (0.37) at +1.10 eV.", "The rest of the states lies in shells that aren't named, such as most elements' outer s, or in no orbital, as between the atoms. At the Fermi level it is so large that the named shells are a poor description. Most metals' empty p shells aren't projected on, so their neighbours' counts and shares take in part of that weight."]}, "run_times": {"this_property": ["Our DFT code, r²SCAN single point with density of states (8 atoms, 500 k-points, 2,592-point k-mesh for the density of states): 24 s on 16 vCPUs (AMD EPYC)."]}}